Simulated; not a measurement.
{"formula": "V2ZnN", "space_group": "P6_3/mmc", "property": "magnetic moments under pressure", "method": {"name": "r²SCAN, from cells of slightly less and more volume with the shape and atoms relaxed, at 0 K", "program": "dft", "known_error": "In our tests of r²SCAN on three strongly magnetic metals, the net moment's fall with pressure was within 12% of the measured one in two of them, but three times too small in YFe₂, and in 29 crystals whose d ln m/d ln V was 1 or more, another meta-GGA found no magnetic order in half, and typically differed by a factor of two in the rest."}, "notes": ["The remaining notes are on the crystal's structure and ground state.", "r²SCAN can give a metal moments that are too large, or that the real one lacks, and can choose the wrong order."], "values": {"log_moment_slope_with_log_volume": 3.72, "hydrostatic_bulk_modulus_GPa": 169}, "structure": {"cell": {"a": 2.865, "c": 13.05}, "sites": [["V", "4f", "1/3", "2/3", 0.5848], ["Zn", "2c", "1/3", "2/3", 0.25], ["N", "2a", 0, 0, 0]], "relaxed_in": "r²SCAN", "starting_structure": "a calculated one from the Open Quantum Materials Database"}, "ground_state": {"method": "r²SCAN", "program": "dft", "energy_above_hull_meV_per_atom": 64, "magnetic_order": "antiferromagnetic"}, "notes_on_the_results": {"notes": ["With 2% less and more volume (steps of 0.02 in ln V), and the shape and atoms relaxed, in the same magnetic order, the pressure changes by +3.56 and −3.21 GPa, which is a bulk modulus of 169 GPa. Each 1% of volume changes a by 0.32% and c by 0.35%.", "The integral of the spin density's size, which is 0.50 μB per atom, changes by −7.38% when squeezed and by +7.49% when stretched, so d ln m/d ln V is 3.72."]}, "run_times": {"this_property": ["r²SCAN relaxation in a fixed cell, 6 runs (16 atoms, 480 k-points, spin-polarised): from 34 s to 88 s (both of those: 3 steps) on 16 vCPUs (Intel Xeon), summing to 5.9 min."]}}